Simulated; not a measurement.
{"formula": "Na2HfSi2O7", "space_group": "P-1", "property": "point defect", "of": {"defect": "interstitial H"}, "method": {"name": "r²SCAN supercell at one k-point, searched from several starting structures in PBEsol, corrected for its size, and set against HSE06's band edges", "program": "VASP 6.6.1, with our DFT code for the band edges and the permittivity, and pydefect 0.10.1 for the correction", "known_error": "Hydrogen's levels were 0.07 eV from measured ones on average in eight semiconductors, though in wide gaps it came out deep where a shallow state is also seen; formation energies were 0.5 eV off for Schottky and Frenkel pairs, nearly all in halides, and a like calculation of neutral oxygen vacancies was 0.8 eV off."}, "notes": ["Charges from +1 to −1 were calculated, in a supercell of 96 atoms whose images lie 10.6 Å apart. There, at one mean-value k-point, away from Γ, VASP relaxed eleven defect structures with PBEsol, and then, with r²SCAN, the best at each charge that the defect held. A relaxation stops, often at its first step in the second functional, once it is predicted to gain under 4 meV more in the first or 8 meV in the second, and that gain is counted. One that runs out of steps may have up to 50 meV left. The size correction (after Kumagai and Oba) uses a static permittivity of 8.0 to 12.0 by axis.", "Only its likeliest places were calculated, so a lower one may have been missed. Only the nearest neighbours are listed, so longer bonds may be left out. HSE06 often makes so wide a gap too narrow, by a few tenths of an eV or, in the widest, by over 2 eV, so levels may lie further from one edge or both than is given, and one just inside the true gap may be missed. The edges' error also passes into the formation energies of charged states, and of those with a shallow or localised carrier.", "The remaining notes are on the crystal's structure and ground state.", "The gap in r²SCAN is typically 20 to 30% too narrow, by our tests."], "structure": {"cell": {"a": 5.43, "b": 6.558, "c": 8.839, "alpha": 70.98, "beta": 87.72, "gamma": 86.04}, "sites": [["Na", "2i", 0.2399, 0.3875, 0.1057], ["Na", "2i", 0.2604, 0.1539, 0.5072], ["Hf", "2i", 0.2783, 0.7925, 0.2725], ["Si", "2i", 0.1867, 0.5606, 0.6643], ["Si", "2i", 0.2737, 0.8516, 0.8549], ["O", "2i", 0.0363, 0.0092, 0.7863], ["O", "2i", 0.0978, 0.5062, 0.326], ["O", "2i", 0.2196, 0.6139, 0.8348], ["O", "2i", 0.2167, 0.7804, 0.5138], ["O", "2i", 0.3218, 0.7849, 0.0438], ["O", "2i", 0.3879, 0.3713, 0.6627], ["O", "2i", 0.4738, 0.0701, 0.2463]], "relaxed_in": "r²SCAN", "starting_structure": "a calculated one from the Materials Cloud three-dimensional crystals database, as copied in the data set Massive Atomic Diversity"}, "values": {"host_band_gap_eV": 6.48, "stable_charges": [1, -1], "transition_levels": [{"charges": "+1/-1", "above_valence_band_eV": 4.33, "below_conduction_band_eV": 2.14}], "formation_energy_with_fermi_level_at_valence_band_top_eV": {"+1": -2.27, "0": 3.03, "-1": 6.4}, "formation_energy_with_fermi_level_in_mid_gap_eV": 0.97, "growth_for_these_energies": {"favours_the_defect": "most", "chemical_potentials_from_elements_at_0_K_eV": {"H": -0.71}, "in_equilibrium_with": ["H₂ gas at 1000 K and 1 bar"]}}, "ground_state": {"method": "r²SCAN", "program": "our DFT code", "energy_above_hull_meV_per_atom": 0, "magnetic_order": "none"}, "notes_on_the_results": {"notes": ["Aligned by the mean electrostatic potential, HSE06's valence-band top lies 0.79 eV below r²SCAN's, and its conduction-band bottom 0.27 eV above r²SCAN's, whose gap is 5.41 eV with the supercell's settings. These values leave out spin–orbit coupling, which hardly changes the ground state's gap. Unless it is said below, a deep level stays put while those edges move, so its depth changes by that edge's shift.", "The level (+1/−1) takes more than one electron at once (negative U), and there the charge 0 lies 0.97 eV higher.", "At a charge of +1, it has 1 O at 1.07 Å. At a charge of −1, it has 1 Si at 1.59 Å and 1 Hf at 2.17 Å.", "H₂ is taken as no richer than at 1000 K and 1 bar, and all else is at 0 K. Steam and hydrogen's other gaseous compounds are counted only as solids at 0 K, so in a crystal that hydrogen reduces easily the true formation energy is higher. With the Fermi level less than 2.27 eV above the valence-band top, or less than 0.08 eV below the conduction-band bottom, its energy is below zero, so it would form until it had pushed the Fermi level back."]}, "run_times": {"this_property": ["Our DFT code, r²SCAN single point (24 atoms, 45 k-points): 7 s on 16 vCPUs (AMD EPYC).", "Our DFT code, HSE06 single point (24 atoms, 18 k-points): 53 s on 16 vCPUs (AMD EPYC).", "Our DFT code, r²SCAN single point with band energies (24 atoms, 72 k-points, bands at 4 k-points): 9 s on 16 vCPUs (AMD EPYC).", "Our DFT code, r²SCAN DFPT Γ-point phonons, permittivity and Born charges with their ground state (24 atoms, 45 k-points, further k-points of its own for the field's response): 70 s on 16 vCPUs (AMD EPYC).", "pydefect, finite-size charge corrections, 11 runs: 2 to 3 s each on 4 vCPUs, summing to 24 s.", "Its runs, timed or not, include those on the perfect crystal, and any on an element, but not those behind its hull of competing phases."]}}